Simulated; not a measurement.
{"formula": "BaAuPuTe3", "space_group": "Cmcm", "property": "band gap", "method": {"name": "HSE06, without phonons or spin–orbit coupling", "program": "dft", "known_error": "We have no test on such magnets, and in our tests on four magnetic dioxides of actinides HSE06 missed the measured gap by 0.3 eV on average."}, "notes": ["The least direct gap is taken within one spin.", "HSE06's band edges were sought on its k-mesh, at points where the ground state's bands lie at or near their edges, and where its own levels pointed to a narrower gap. So a place that symmetry doesn't fix is usually taken from those bands, and is only rough.", "Spin–orbit coupling, which is left out, splits a partly filled f shell, and may change this gap markedly.", "Coordinates of k are in the reciprocal axes of the conventional cell.", "The remaining notes are on the crystal's structure and ground state.", "A partly filled 5f shell has several states in r²SCAN, and a calculation can end in one that is up to 0.1 eV per atom above the lowest, with another gap and another ranking of the magnetic orders.", "r²SCAN+rVV10 can choose the wrong magnetic order, or give one to a crystal that really has none."], "caution": "The crystal's structure or ground state is in some doubt; see the notes after the results.", "structure": {"cell": {"a": 4.484, "b": 15.072, "c": 11.474}, "sites": [["Ba", "4c", 0, 0.2437, 0.25], ["Au", "4c", 0, 0.535, 0.25], ["Pu", "4a", 0, 0, 0], ["Te", "4c", 0, 0.9202, 0.25], ["Te", "8f", 0, 0.3584, 0.5545]], "relaxed_in": "r²SCAN+rVV10", "starting_structure": "a calculated one from the Alexandria database"}, "values": {"band_gap_eV": 1.04, "gap_type": "indirect", "valence_top_at": "Γ", "conduction_bottom_at": "zone-boundary point k = (0, 1, 0)", "least_direct_gap_eV": 1.32, "least_direct_gap_at": "near k = (0, 0.31, 0)", "band_gap_with_spin_orbit_eV": null}, "ground_state": {"method": "r²SCAN+rVV10", "program": "dft", "energy_above_hull_meV_per_atom": 0, "band_gap_eV": 0.22, "band_gap_with_spin_orbit_eV": 0.24, "magnetic_order": "ferromagnetic", "kind_of_order_is_decided_in_this_method": false}, "notes_on_the_results": {"notes": ["Both edges belong to the majority spin.", "HSE06 with spin–orbit coupling isn't set up here for magnets. The change that the coupling makes in r²SCAN+rVV10 would leave a gap of 1.06 eV, but what it does to this partly filled shell there needn't hold in HSE06.", "The remaining notes are on the crystal's structure and ground state.", "The ground state's moments on plutonium are the spins alone, without the orbital moments that spin–orbit coupling brings. The real moments on plutonium, and their order, may be quite different, or they may vanish.", "The magnetic order is undecided, since the lowest states are too close to rank with confidence.", "The gap depends on the order: in r²SCAN+rVV10 and on the same k-points, another state, with opposed spins and no net moment, has a gap that is 0.12 eV wider."]}, "run_times": {"this_property": ["HSE06 single point with band energies, 2 runs (12 atoms, 24 k-points, bands at 6 k-points, spin-polarised): 7.5 to 8.4 min each on 16 vCPUs.", "PBEsol+U single point, 2 runs (12 atoms, 10 k-points, spin-polarised): 36 to 80 s each on 4 vCPUs (Intel Xeon).", "PBEsol+U search for the lowest filling of the orbitals (12 atoms, 10 k-points, spin-polarised, light settings): 11 min on 4 vCPUs (Intel Xeon).", "Together these used 5.1 vCPU-hours."]}}